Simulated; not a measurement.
{"formula": "Li2V18O39", "space_group": "C2/m", "property": "a calculation that gave no result", "of": {"calculation": "magnetocrystalline anisotropy", "settings": {"functional": "r2SCAN", "self-consistent": false}}, "method": {"name": "magnetocrystalline anisotropy, for the crystal as relaxed in r²SCAN+U (U = 1 eV on V)", "program": "dft"}, "notes": ["The remaining notes are on the crystal's structure and ground state.", "r²SCAN+U can choose the wrong magnetic order, or give one to a crystal that really has none.", "A U can give moments to a compound with one d electron that really has none, as it does the metal SrVO₃, and VO₂, whose ions really pair."], "caution": "The crystal's structure or ground state is in some doubt; see the notes after the results.", "structure": {"cell": {"a": 21.952, "b": 3.664, "c": 17.212, "beta": 105.28}, "sites": [["Li", "4i", 0.2417, 0, 0.341], ["V", "4i", 0.0503, 0, 0.0984], ["V", "4i", 0.0885, 0, 0.8249], ["V", "4i", 0.1409, 0, 0.6558], ["V", "4i", 0.1892, 0, 0.0212], ["V", "4i", 0.2427, 0, 0.8476], ["V", "4i", 0.2986, 0, 0.5513], ["V", "4i", 0.3811, 0, 0.7614], ["V", "4i", 0.4343, 0, 0.4727], ["V", "4i", 0.4782, 0, 0.3099], ["O", "2a", 0, 0, 0], ["O", "4i", 0.026, 0, 0.8604], ["O", "4i", 0.0503, 0, 0.7015], ["O", "4i", 0.081, 0, 0.5457], ["O", "4i", 0.1089, 0, 0.2147], ["O", "4i", 0.1253, 0, 0.0536], ["O", "4i", 0.1535, 0, 0.9086], ["O", "4i", 0.1738, 0, 0.7693], ["O", "4i", 0.2091, 0, 0.6332], ["O", "4i", 0.2306, 0, 0.4501], ["O", "4i", 0.2551, 0, 0.1245], ["O", "4i", 0.2815, 0, 0.9676], ["O", "4i", 0.3006, 0, 0.8028], ["O", "4i", 0.3313, 0, 0.6661], ["O", "4i", 0.3632, 0, 0.5221], ["O", "4i", 0.3848, 0, 0.354], ["O", "4i", 0.4152, 0, 0.2048], ["O", "4i", 0.4368, 0, 0.8763], ["O", "4i", 0.4544, 0, 0.7166], ["O", "4i", 0.4944, 0, 0.5724]], "relaxed_in": "r²SCAN+U (U = 1 eV on V)", "starting_structure": "a measured one from the Crystallography Open Database"}, "ground_state": {"method": "r²SCAN+U", "program": "dft", "energy_above_hull_meV_per_atom": 29, "magnetic_order": "ferromagnetic", "kind_of_order_is_decided_in_this_method": false}, "notes_on_the_results": {"notes": ["The anisotropy is not settled, since the spins' response to spin–orbit coupling could not be solved.", "The remaining notes are on the crystal's structure and ground state.", "The magnetic order is undecided, since the lowest states are too close to rank with confidence.", "The crystal comes out as a metal with its U, which suits insulators: a U favours moments, and an order of charges or orbitals that would open a gap can be missed."]}, "run_times": {"this_calculation": ["r²SCAN single point with force-theorem magnetic anisotropy, stopped by an error (59 atoms, 60 k-points, spin-polarised): 5.7 min on 16 vCPUs (AMD EPYC)."]}}